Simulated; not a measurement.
{"formula": "Ca2Rh5InGa2", "space_group": "P4/mbm", "property": "optical response and colour of a metal", "method": {"name": "r²SCAN", "program": "dft", "known_error": "In our tests on 21 metals, its reflectance near 633 nm missed the measured one by 4 percentage points in the median, but by 19 to 28 in copper, TiN and AuAl₂, and in an earlier test by 38 in VN."}, "notes": ["The spectrum is that of independent particles, without local fields or spin–orbit coupling. The free electrons' damping isn't calculated, but taken as 0.1 eV. The transitions between bands are smeared by 0.1 eV, and their lifetimes, which would smooth peaks and dips, are left out.", "A reflectance is a flat surface's at normal incidence, and the colour is that of its mirror reflection in daylight. They and ε are means over polarisations. The film is free-standing and has that mean ε, and the sunlight is AM1.5G. The sphere is far smaller than the wavelength, and a value for a range is a mean over photon energy.", "The lowest plasmon is taken as the first energy at which ε₁ rises through zero with an ε₂ under 2, or under 5 if that zero is sharp. The strongest peak of energy loss can lie far higher. Over 8 eV ε₁ often grazes zero, so the plasmon can be many eV wide, and another zero could have counted. Its energy hasn't been tested against measurement."], "structure": {"cell": {"a": 10.146, "c": 3.322}, "sites": [["Ca", "4g", 0.1736, 0.6736, 0], ["Rh", "2c", 0, 0.5, 0.5], ["Rh", "8j", 0.0647, 0.2065, 0.5], ["In", "2a", 0, 0, 0], ["Ga", "4g", 0.3734, 0.8734, 0]], "relaxed_in": "r²SCAN", "starting_structure": "a calculated one from the Alexandria database"}, "values": {"unscreened_plasma_energy_of_free_electrons_eV": 3.11, "least_unscreened_plasma_energy_over_polarisations_eV": 2.91, "polarisation_of_plasmon_and_onset": "along c", "lowest_plasmon_eV": 12.28, "interband_onset_eV": null, "reflectance_percent": {"450 nm": 44, "550 nm": 53, "633 nm": 55, "650 nm": 55}, "permittivity_at_633_nm": {"ε1": -2.9, "ε2": 18}, "interband_ε2": {"0.5 eV": 84, "0.75 eV": 44, "1 eV": 22, "1.25 eV": 20, "1.5 eV": 20, "2 eV": 17, "3 eV": 9.3, "5 eV": 8.1}, "plasmonic_quality_−ε1/ε2_at_633_nm": 0.16, "colour_CIELAB": {"L*": 77, "a*": 1, "b*": 8, "C*": 8}, "sunlight_absorbed_by_an_opaque_piece_percent": 44, "daylight_through_a_10_nm_film_percent": 32, "width_of_hyperbolic_range_eV": 0.0, "absorption_of_a_small_sphere_in_water_um2_per_um3": {"400 to 700 nm": 21, "700 to 1350 nm": 6.7}, "mean_interband_ε2_from_800_to_2500_nm": 34}, "ground_state": {"method": "r²SCAN", "program": "dft", "energy_above_hull_meV_per_atom": 23, "magnetic_order": "none"}, "notes_on_the_results": {"notes": ["The free electrons' plasma energy is 3.11 eV (2.9 across c and 3.5 along c). The plasmon is given for light polarised along c, where the crystal conducts best. That polarisation's ε₁ first rises through zero at 3.40 eV, but with an ε₂ of 7.6 that is too damped to count as a plasmon. The lowest zero that is sharp, or has little loss, is the plasmon at 12.28 eV.", "For light polarised along c, the ε₂ of the transitions between bands is already over 1 at 0.3 eV, the lowest energy that is looked at, so no onset is given. A clear window, in which it stays under 1 just above the plasmon, is looked for only where the plasmon lies under 5 eV.", "The absorption of a small sphere of it in water has no strong, clear peak between 0.5 and 5 eV, but rises to 52 μm² per μm³ by 5 eV. The sphere's plasmon needs ε₁ near −3.5 and a small ε₂.", "From 7.32 eV to 8 eV, the highest that is looked at, ε₁ is negative for one polarisation and positive for another, and that is the widest of several such stretches. But to count as hyperbolic it has to be larger in size than ε₂ in both, and no such range is 0.05 eV wide. Within that stretch it comes nearest at 7.80 eV, where ε is 0.50 + 3.9i across c and −1.3 + 3.7i along c."]}, "run_times": {"this_property": ["r²SCAN single point with independent-particle optics (20 atoms, 162 k-points, 317 bands, k·p interpolation between the k-points): 4.0 min on 4 vCPUs (AMD EPYC)."]}}